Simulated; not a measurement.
{"formula": "K3AgNi2Cl9", "space_group": "P-3m1", "property": "band gap", "method": {"name": "HSE06, without phonons or spin–orbit coupling", "program": "dft", "known_error": "In our tests HSE06 left no gap in two magnets that are measured to have one of about 1 eV or more."}, "notes": ["The calculation keeps the crystal's symmetry, so it could miss a gap that needs orbitals or charges to order, or atoms to pair.", "The remaining notes are on the crystal's structure and ground state.", "r²SCAN+U can choose the wrong magnetic order, or give one to a crystal that really has none."], "caution": "The crystal's structure or ground state is in some doubt; see the notes after the results.", "structure": {"cell": {"a": 6.927, "c": 8.536}, "sites": [["K", "1a", 0, 0, 0], ["K", "2d", "1/3", "2/3", 0.3294], ["Ag", "1b", 0, 0, 0.5], ["Ni", "2d", "1/3", "2/3", 0.8384], ["Cl", "3e", 0.5, 0, 0], ["Cl", "6i", 0.1733, 0.8267, 0.6754]], "relaxed_in": "r²SCAN+U (U = 2.4 eV on Ni)", "starting_structure": "a calculated one from the Alexandria database"}, "values": {"band_gap_eV": 0.0, "sizes_of_the_largest_moments_within_atomic_spheres_μB": {"Ni": 1.61, "Ag": 0.26}}, "ground_state": {"method": "r²SCAN+U", "program": "dft", "energy_above_hull_meV_per_atom": 48, "band_gap_eV": 0.0, "magnetic_order": "antiferromagnetic", "kind_of_order_is_decided_in_this_method": false}, "notes_on_the_results": {"notes": ["The remaining notes are on the crystal's structure and ground state.", "The magnetic order is undecided, since a last start reached a state below the one that is given, and no other orders were tried there.", "Relaxed from bonds that are long and short in turn from ion to ion, which the starting structure's symmetry forbids, the crystal reaches a state with opposed spins that lies 62 meV per Ni below the state that is given, with a gap of about 0.3 eV. That shifts atoms by up to 0.54 Å, and the gain includes any tilts or other moves that come with it. So it would distort, and the values are the undistorted crystal's.", "The ground state's Fermi level lies about 0.2 eV below a gap of about 1.8 eV, with 2 holes between them for every 30 atoms.", "The crystal comes out as a metal with its U, which suits insulators: a U favours moments, and an order of charges or orbitals that would open a gap can be missed."]}, "run_times": {"this_property": ["HSE06 single point with band energies, 2 runs (30 atoms, 36 k-points, bands at 4 k-points, spin-polarised): 2.0 to 2.3 min each on 32 vCPUs (Intel Xeon).", "PBEsol+U single point, 2 runs (30 atoms, 9 k-points, spin-polarised): 18 s each on 4 vCPUs (Intel Xeon).", "PBEsol+U search for the lowest filling of the orbitals (30 atoms, 9 k-points, spin-polarised, light settings): 68 s on 4 vCPUs (Intel Xeon).", "Together these used 2.4 vCPU-hours."]}}